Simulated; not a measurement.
{"formula": "RbK2IF8", "space_group": "I-4m2", "property": "refractive index and optical absorption", "method": {"name": "r²SCAN with spin–orbit coupling, by independent particles, with the shift that would give HSE06's gap without the coupling, and without excitons, local fields or phonons", "program": "dft", "known_error": "In our tests it missed 15 measured gaps of compounds of Tl, Pb or Bi by 0.4 eV on average, mostly too low, and eight refractive indices were 4% too high."}, "notes": ["Each transition is smeared by 0.1 eV, which limits how well an onset is placed.", "The onsets rest on HSE06's gap, which is too narrow in such halides, and leave out excitons, which lower a real edge and so take back part of that error. In our tests on five, that gap lay from 1.5 eV under the measured edge of absorption to 0.3 above it.", "The remaining notes are on the crystal's structure and ground state.", "The gap of a halide in r²SCAN is typically 25 to 35% too narrow, by our tests.", "With spin–orbit coupling a gap in r²SCAN is usually too narrow, so it needn't be nearer the real one than the gap without."], "values": {"refractive_index_at_long_wavelengths": 1.61, "electronic_permittivity": 2.61, "refractive_index_at_589_nm": 1.65, "birefringence_at_long_wavelengths": 0.002, "birefringence_at_589_nm": 0.002, "abbe_number": 26, "onset_of_direct_absorption_at_1_per_μm_eV": 5.07, "onset_above_band_gap_eV": 0.11, "onset_of_direct_absorption_at_10_per_μm_eV": 5.07, "direct_absorption_at_589_nm_per_μm": 0, "efficiency_of_an_ideal_solar_cell_0.5_μm_thick_by_direct_absorption_percent": 0.0}, "structure": {"cell": {"a": 5.91, "c": 11.932}, "sites": [["Rb", "2a", 0, 0, 0], ["K", "2b", 0, 0, 0.5], ["K", "2c", 0, 0.5, 0.25], ["I", "2d", 0, 0.5, 0.75], ["F", "16j", 0.206, 0.2897, 0.6471]], "relaxed_in": "r²SCAN", "starting_structure": "a calculated one from the Alexandria database"}, "ground_state": {"method": "r²SCAN", "program": "dft", "energy_above_hull_meV_per_atom": 41, "magnetic_order": "none"}, "notes_on_the_results": {"notes": ["Every transition is moved up by 0.89 eV, which without the coupling would make the least direct gap 5.61 eV, as in HSE06. The coupling narrows r²SCAN's least direct gap by 0.55 eV, to 4.18 eV, which the shift makes 5.07 eV. It narrows r²SCAN's band gap by 0.50 eV, and the same change turns the 5.46 eV in HSE06 into 4.96 eV.", "Up to 12 eV, the mean ε₂, smoothed by 0.1 eV, has peaks of 6.4 at 6.1 eV, 1.2 at 7.2 eV, 4.6 at 8.1 eV and 6.4 at 9.1 eV.", "Without the coupling, by the same functional and shift, absorption would reach 1 per μm at 5.61 eV, which is 0.15 eV above its band gap of 5.46 eV; the index at 589 nm would be 1.64; the Abbe number would be 27.7; a film's efficiency would be 0.0%."]}, "run_times": {"this_property": ["r²SCAN single point (12 atoms, 75 k-points): 11 s on 4 vCPUs (Intel Xeon).", "HSE06 single point with band energies (12 atoms, 32 k-points, bands at 4 k-points): 21 s on 16 vCPUs (Intel Xeon).", "r²SCAN+SOC single point with band energies (12 atoms, 75 k-points, with a search for the band edges over many further k-points): 24 s on 16 vCPUs (Intel Xeon).", "r²SCAN+SOC single point with independent-particle optics (12 atoms, 75 k-points, 9,375-point k-mesh for the optics, 186 bands): 24 min on 16 vCPUs (Intel Xeon).", "r²SCAN single point with independent-particle optics (12 atoms, 75 k-points, 9,375-point k-mesh for the optics, 93 bands): 2.5 min on 16 vCPUs (Intel Xeon).", "r²SCAN single point with independent-particle optics (12 atoms, 75 k-points, 93 bands, k·p interpolation between the k-points): 84 s on 4 vCPUs (Intel Xeon).", "Together these used 7.3 vCPU-hours."]}}